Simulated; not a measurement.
{"formula": "Li5AlS4", "space_group": "P2_1/m", "property": "effective masses", "method": {"name": "r²SCAN without spin–orbit coupling or phonons, as the bare bands' conductivity masses, averaged over each edge's carriers at 300 K", "program": "The DFT code and BoltzTraP2 26.3.1", "known_error": "In our tests against HSE06 with spin–orbit coupling, r²SCAN's mean masses were 8% off for the electrons of 12 semiconductors and 13% off for the holes of nine, which were mostly too light."}, "notes": ["A carrier's mass is the harmonic mean over directions.", "The distance to the next band is the least at one k-point, among the states within 0.1 eV of the edge.", "Coordinates of k are in the reciprocal axes of the conventional cell.", "The remaining notes are on the crystal's structure and ground state.", "The gap in r²SCAN is typically 20 to 30% too narrow, by our tests."], "caution": "The crystal's structure or ground state is in some doubt; see the notes after the results.", "structure": {"cell": {"a": 6.227, "b": 7.785, "c": 6.867, "beta": 90.76}, "sites": [["Li", "2a", 0, 0, 0], ["Li", "2e", 0.0159, 0.25, 0.4642], ["Li", "2e", 0.3446, 0.25, 0.8347], ["Li", "4f", 0.354, 0.5154, 0.3343], ["Al", "2e", 0.6322, 0.25, 0.1739], ["S", "2e", 0.2687, 0.25, 0.175], ["S", "2e", 0.7522, 0.25, 0.8676], ["S", "4f", 0.243, 0.5147, 0.6697]], "relaxed_in": "r²SCAN", "starting_structure": "a calculated one from the Open Quantum Materials Database"}, "values": {"electron_mass_mₑ": 0.51, "electron_masses_by_direction_mₑ": {"along b": 0.35, "normal to the ab plane": 0.41, "along a": 1.7}, "electron_density_of_states_mass_mₑ": 0.61, "effective_density_of_conduction_states_at_300_K_per_cm3": 1.2e+19, "conduction_bottom_at": "zone-boundary point k = (0, 0, 0.5)", "distance_to_the_next_conduction_band_eV": 0.44, "hole_mass_mₑ": 1.0, "hole_masses_by_direction_mₑ": {"at 3° from the normal to the bc plane": 0.43, "at 3° from c": 2.9, "along b": 3.6}, "hole_density_of_states_mass_mₑ": 2.0, "effective_density_of_valence_states_at_300_K_per_cm3": 7.3e+19, "valence_top_at": "Γ", "distance_to_the_next_valence_band_eV": 0.09}, "ground_state": {"method": "r²SCAN", "program": "dft", "energy_above_hull_meV_per_atom": 10, "magnetic_order": "none"}, "notes_on_the_results": {"notes": ["The remaining notes are on the crystal's structure and ground state.", "The crystal lies 10 meV per atom above another structure of this formula, one built by analogy with a form of Li₅AlO₄, in space group Pmmn."]}, "run_times": {"this_property": ["r²SCAN single point with band energies, 6 runs (20 atoms, 36 k-points): from 6 s (bands at 53 k-points) to 19 s (bands at 320 k-points) on 16 vCPUs (AMD EPYC), summing to 78 s.", "r²SCAN single point with band energies (20 atoms, 36 k-points, bands at 1 k-point): 7 s on 4 vCPUs (AMD EPYC).", "BoltzTraP2, band interpolation and Boltzmann transport (20 atoms, 7 bands, 830 irreducible k-points): 26 s on 4 vCPUs (AMD EPYC).", "Together these used 23 vCPU-minutes."]}}